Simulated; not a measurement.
{"formula": "C11H10N2O2S2", "space_group": "P-1", "property": "band gap", "method": {"name": "HSE06, without phonons or spin–orbit coupling, but for the values that name the coupling", "program": "dft", "known_error": ""}, "notes": ["HSE06's band edges were sought on its k-mesh, at points where the ground state's bands lie at or near their edges, and where its own levels pointed to a narrower gap. So a place that symmetry doesn't fix is usually taken from those bands, and is only rough.", "Coordinates of k are in the reciprocal axes of the conventional cell."], "structure": {"cell": {"a": 7.915, "b": 7.934, "c": 8.954, "alpha": 81.49, "beta": 76.74, "gamma": 82.61}, "sites": [["C", "2i", 0.0324, 0.4123, 0.293], ["C", "2i", 0.0447, 0.113, 0.1621], ["C", "2i", 0.058, 0.869, 0.6908], ["C", "2i", 0.0643, 0.7173, 0.626], ["C", "2i", 0.1372, 0.1506, 0.6649], ["C", "2i", 0.1348, 0.3981, 0.1437], ["C", "2i", 0.1381, 0.2461, 0.0809], ["C", "2i", 0.2333, 0.5439, 0.0647], ["C", "2i", 0.3288, 0.5529, 0.9022], ["C", "2i", 0.4134, 0.6972, 0.8256], ["C", "2i", 0.4483, 1, 0.2689], ["H", "2i", 0.0005, 0.2008, 0.6955], ["H", "2i", 0.0302, 0.5283, 0.3438], ["H", "2i", 0.0557, -0.0045, 0.1113], ["H", "2i", 0.1457, 0.7053, 0.512], ["H", "2i", 0.1937, 0.135, 0.7669], ["H", "2i", 0.2091, 0.2371, 0.5741], ["H", "2i", 0.2173, 0.2309, 0.9676], ["H", "2i", 0.3205, 0.0689, 0.3057], ["H", "2i", 0.4319, 0.8789, 0.2326], ["H", "2i", 0.4821, 0.0247, 0.6369], ["O", "2i", 0.1539, 0.9909, 0.604], ["O", "2i", 0.2373, 0.6673, 0.1332], ["N", "2i", 0.3442, 0.4285, 0.8092], ["N", "2i", 0.4295, 0.4609, 0.6709], ["S", "2i", 0.4254, 0.8817, 0.8987], ["S", "2i", 0.4974, 0.3405, 0.359]], "relaxed_in": "r²SCAN+rVV10", "starting_structure": "a measured one from the Crystallography Open Database"}, "values": {"band_gap_eV": 3.26, "gap_type": "indirect", "valence_top_at": "zone-boundary point k = (0.5, 0.5, 0.5)", "conduction_bottom_at": "Γ", "least_direct_gap_eV": 3.37, "least_direct_gap_at": "near k = (0.29, −0.05, 0.08)", "band_gap_with_spin_orbit_eV": 3.26}, "ground_state": {"method": "r²SCAN+rVV10", "program": "dft", "energy_above_hull_meV_per_atom": 284, "band_gap_eV": 2.54, "magnetic_order": "none"}, "notes_on_the_results": {"notes": ["Spin–orbit coupling doesn't change the gap in r²SCAN on this structure, and so is taken not to change HSE06's.", "The remaining notes are on the crystal's structure and ground state.", "Its volume ends 7% smaller than in the measured structure from which it began. The calculation leaves out thermal and zero-point expansion."]}, "run_times": {"this_property": ["HSE06 single point with band energies (54 atoms, 3×3×3 k-mesh, bands at 9 k-points): 48 s on 32 vCPUs (Intel Xeon).", "r²SCAN single point, 2 runs (54 atoms): 15 s (3×3×3 k-mesh) and 35 s (80 k-points) on 16 vCPUs (Intel Xeon).", "r²SCAN single point with band energies, 2 runs (54 atoms, 3×3×3 k-mesh): 13 s (bands at 60 k-points) and 15 s (bands at 89 k-points) on 16 vCPUs (AMD EPYC).", "r²SCAN+SOC single point with band energies (54 atoms, 3×3×3 k-mesh, with a search for the band edges over many further k-points): 81 s on 16 vCPUs (Intel Xeon).", "Together these used 68 vCPU-minutes.", "Of these, the runs added for a study of the band edges with spin–orbit coupling (methods run: r²SCAN, r²SCAN+SOC) used 42 vCPU-minutes.", "A calculation may also rest on runs that weren't added for it."]}}